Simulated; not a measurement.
{"formula": "Cr2SnTeO8", "space_group": "Cmmm", "property": "relaxed structure and formation energy", "method": {"name": "r²SCAN+U (U = 1 eV on Cr)", "program": "our DFT code", "known_error": "On oxides and halides with a U in our tests, it missed measured formation enthalpies by 0.03 eV per atom and volumes by 1% on average. Its competing phases and elements may have used one too. Put on one zero, their energies agreed within 0.13 meV per atom in nine of ten, but about one magnetic run in fifty ended in another state."}, "notes": ["A learned potential took the relaxation's first steps, and DFT finished it. No distortion of lower symmetry was looked for, except any that an order of spins or orbitals brings, so the crystal may be unstable against one.", "The values with spin–orbit coupling rest on a further run, with no atom moved and the spins started along c. All the others leave it out.", "The hull is built from a list of measured and predicted phases of these elements, in the same method. Most of those were relaxed by a learned potential and then loosely by DFT, which in a few left the potential's cell as it was.", "The energies of the metals with a U, and of O₂, F₂ and Cl₂, each have a shift that is fitted to measured formation enthalpies.", "A label such as O1 counts that element's sites, in the structure's order.", "Our list of phases has no other structure of this formula, so none was compared.", "Its gap is called direct or indirect in the zone of the magnetic cell, which is twice as large as the crystal's primitive cell and folds its bands.", "In our tests on oxides, the gap in r²SCAN with a U missed measured ones by 0.5 eV on average, and was about as often too wide as too narrow.", "r²SCAN+U can choose the wrong magnetic order, or give one to a crystal that really has none."], "values": {"formation_energy_eV_per_atom": -1.877, "energy_above_hull_meV_per_atom": 44, "band_gap_eV": 1.44, "gap_is_direct": false, "least_direct_gap_eV": 1.47, "density_g_per_cm3": 6.09, "volume_Å3_per_atom": 10.86, "magnetic_order": "antiferromagnetic", "kind_of_order_is_decided_in_this_method": true, "net_moment_μB_per_formula_unit": 0.0, "formation_energy_with_spin_orbit_eV_per_atom": -1.869, "band_gap_with_spin_orbit_eV": 1.44, "dimensions_of_bonding": 3, "is_polar": false, "nearest_neighbours_Å": {"Te–O": 1.92, "Cr–O": 1.96, "Sn–O": 2.0}, "neighbours": {"Cr": "6 O (2 at 1.96, 2 at 2.00 and 2 at 2.02 Å) [CrO₆ octahedron, angles 76 to 102°]", "Sn": "6 O (2 at 2.00 and 4 at 2.08 Å) [SnO₆ octahedron, angles 76 to 104°]", "Te": "6 O (2 at 1.92 and 4 at 1.94 Å) [TeO₆ octahedron, angles 83 to 97°]", "O1": "2 Cr at 1.96 Å and 1 Sn at 2.00 Å", "O2": "1 Te at 1.92 Å and 2 Cr at 2.02 Å", "O3": "1 Te at 1.94 Å, 1 Cr at 2.00 Å and 1 Sn at 2.08 Å"}, "shortest_distances_of_other_pairs_Å": {"Cr–Cr": 3.09, "Cr–Sn": 3.56}, "lowest_mixture_of_other_formulas": [{"formula": "Cr2TeO6", "space_group": "P4_2/mnm", "share_of_atoms": 0.75, "formation_energy_eV_per_atom": -1.906}, {"formula": "SnO2", "space_group": "P4_2/mnm", "share_of_atoms": 0.25, "formation_energy_eV_per_atom": -1.968, "structure_is_from": "the Materials Project"}], "energy_above_that_mixture_meV_per_atom": 44}, "structure": {"cell": {"a": 6.409, "b": 6.563, "c": 6.199}, "sites": [["Cr", "4k", 0, 0, 0.2492], ["Sn", "2b", 0.5, 0, 0], ["Te", "2c", 0.5, 0, 0.5], ["O", "4g", 0.1885, 0, 0], ["O", "4h", 0.2008, 0, 0.5], ["O", "8n", 0, 0.3051, 0.2651]], "relaxed_in": "r²SCAN+U (U = 1 eV on Cr)", "before_relaxation": {"source": "a calculated one from the Alexandria database", "space_group": "Cmmm", "cell": {"a": 6.488, "b": 6.676, "c": 6.303}, "sites": [["Cr", "4k", 0, 0, 0.2493], ["Sn", "2b", 0.5, 0, 0], ["Te", "2c", 0.5, 0, 0.5], ["O", "4g", 0.1888, 0, 0], ["O", "4h", 0.1999, 0, 0.5], ["O", "8n", 0, 0.3061, 0.2652]]}}, "repeats": [{"of": "relaxation and ground state", "report": ["VASP relaxed Cr₂SnTeO₈ again in r²SCAN+U, from our DFT code's structure but with its own starting spins, with VASP's own PAW files. Our DFT code's values are in brackets.", "It has space group Cmmm, with a = 6.408 Å (6.409 Å), b = 6.566 Å (6.563 Å), c = 6.195 Å (6.199 Å), and no atom shifted by more than 0.005 Å within the cell.", "Formation energy: −1.881 eV per atom (−1.877).", "Volume: 10.86 Å³ per atom (10.86).", "Gap: 1.64 eV (1.44).", "Net moment: 0.00 μB per formula unit (0.00).", "Largest site moment: 2.41 μB (2.42).", "VASP's U acts within its atomic spheres, on other orbitals than our DFT code's, so the codes differ more than they would without a U. VASP's fitted energies for Cr and O were matched to our DFT code's results, so the formation energies agree partly by construction.", "Magnetism: antiferromagnetic, with no net moment. Spins are opposed in all of the Cr–Cr pairs at 3.10 Å. The spins form alternating (001) layers, 3.1 Å apart. The moments within atomic spheres, whose radii are about 0.4 of each atom's shortest bond and so grow with it, are Cr ±2.41 μB.", "This is the lowest state found from 13 collinear starts. On the structure relaxed from parallel spins, rougher runs with fewer k-points give the states these energies in meV per Cr, by the share of Cr–Cr pairs that are opposed: all at 3.09 Å, all at 3.11 Å and half at 4.58 Å, −8.9; none at 3.09 Å, all at 3.11 Å and all at 4.58 Å, −7.9; none at 3.09 Å, all at 3.11 Å and half at 4.58 Å, −7.8; none at 3.09 Å, all at 3.11 Å and none at 4.58 Å, −7.4; this order (all at 3.09 Å, all at 3.11 Å and none at 4.58 Å), −7.2; parallel, 0. With each relaxed and with the full k-points, this state lies 7.7 meV per Cr below parallel spins. The order that is lowest in the list ends 0.6 meV per Cr above this one. In the rougher runs, another order has nearly this one's energy, and a gap in r²SCAN+U that is about 0.4 eV narrower. The list leaves out further states, from −4.2 up."], "run_times": {"this_calculation": ["The learned potential PET-OMat, finite-difference Hessian to precondition DFT's relaxation, 3 runs: from 12 s (12 atoms) to 14 s (24 atoms) on 4 vCPUs (AMD EPYC), summing to 39 s."]}}], "notes_on_the_results": {"notes": ["The formation energy is relative to Cr's fitted energy, grey Sn, trigonal Te and O₂'s fitted energy.", "The relaxed crystal is itself among the listed phases, one from Alexandria.", "Occupations of the d shells' natural orbitals, out of 1 for each spin, with U = 1 eV on Cr: Cr, majority 0.98 × 2, 0.97, 0.30, 0.27 and minority 0.24, 0.21, 0.09 × 2, 0.06."]}, "run_times": {"relaxation_and_ground_state": ["The learned potential PET-OMat, first guess at the structure, which DFT may not use (12 atoms): 11 s on 4 vCPUs (AMD EPYC).", "Our DFT code, r²SCAN+U single point, 18 runs: from 6 s (12 atoms, 72 k-points, light settings) to 22 s (12 atoms, 300 k-points, spin-polarised) on 4 vCPUs (AMD EPYC), summing to 3.7 min.", "Our DFT code, r²SCAN+U single point (24 atoms, 150 k-points, spin-polarised): 12 s on 16 vCPUs (AMD EPYC).", "Our DFT code, r²SCAN+U relaxation, 3 runs (spin-polarised): from 8 s (12 atoms, 72 k-points, 5 steps) to 14 s (12 atoms, 150 k-points, 7 steps) on 16 vCPUs (AMD EPYC), summing to 33 s.", "Our DFT code, r²SCAN+U single point with band energies, 3 runs (24 atoms, 150 k-points, spin-polarised): from 20 s (bands at 30 k-points) to 35 s (bands at 96 k-points) on 16 vCPUs (AMD EPYC), summing to 78 s.", "Our DFT code, r²SCAN+U+SOC single point with band energies (24 atoms, 30 k-points, bands at 12 k-points): 69 s on 16 vCPUs (AMD EPYC).", "Together these used 67 vCPU-minutes."]}}